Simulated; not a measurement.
{"formula": "Sr5Al2Si2N8", "space_group": "Pbcn", "property": "relaxed structure and formation energy", "method": {"name": "r²SCAN", "program": "dft", "known_error": "On compounds other than oxides and halides in our tests, it missed measured formation enthalpies by 0.06 eV per atom and volumes by 1.6% on average. Its competing phases and elements may have used any of our builds. Put on one zero, their energies agreed within 0.13 meV per atom in nine of ten, but about one magnetic run in fifty ended in another state."}, "notes": ["A learned potential took the relaxation's first steps, and DFT finished it. No distortion of lower symmetry was looked for, except any that an order of spins or orbitals brings, so the crystal may be unstable against one.", "The hull is built from a list of measured and predicted phases of these elements, in the same method. Most of those were relaxed by a learned potential and then loosely by DFT, which in a few left the potential's cell as it was.", "A label such as Sr1 counts that element's sites, in the structure's order.", "The formation energy is relative to fcc Sr (ferromagnetic in r²SCAN, unlike the real metal; the moments lower that metal by about 8 meV per Sr atom), fcc Al, diamond Si and N₂ molecules.", "Our list of phases has no other structure of this formula, so none was compared.", "The gap in r²SCAN is typically 20 to 30% too narrow, by our tests."], "structure": {"cell": {"a": 9.58, "b": 6.367, "c": 16.011}, "sites": [["Sr", "4c", 0, 0.1472, 0.25], ["Sr", "8d", 0.1448, 0.1295, 0.5773], ["Sr", "8d", 0.1948, 0.1702, 0.8985], ["Al", "8d", 0.1452, 0.4248, 0.7391], ["Si", "8d", 0.0058, 0.4081, 0.4304], ["N", "8d", 0.0127, 0.442, 0.8368], ["N", "8d", 0.0428, 0.1508, 0.4137], ["N", "8d", 0.134, 0.4839, 0.0038], ["N", "8d", 0.2339, 0.1606, 0.7364]], "relaxed_in": "r²SCAN", "before_relaxation": {"source": "a guess, made by putting other elements into another crystal's structure, and relaxing or resizing it with learned potentials", "space_group": "Pbcn", "cell": {"a": 9.594, "b": 6.363, "c": 16.036}, "sites": [["Sr", "4c", 0, 0.148, 0.25], ["Sr", "8d", 0.1445, 0.1276, 0.5762], ["Sr", "8d", 0.1955, 0.1709, 0.898], ["Al", "8d", 0.1453, 0.4228, 0.7385], ["Si", "8d", 0.0059, 0.409, 0.4301], ["N", "8d", 0.013, 0.4404, 0.8365], ["N", "8d", 0.0438, 0.1519, 0.413], ["N", "8d", 0.1339, 0.483, 0.0036], ["N", "8d", 0.233, 0.1579, 0.7357]]}}, "values": {"formation_energy_eV_per_atom": -1.304, "energy_above_hull_meV_per_atom": 0, "cohesive_energy_eV_per_atom": 5.06, "band_gap_eV": 3.01, "gap_is_direct": true, "least_direct_gap_eV": 3.01, "density_g_per_cm3": 4.49, "volume_Å3_per_atom": 14.36, "magnetic_order": "none", "dimensions_of_bonding": 3, "is_polar": false, "nearest_neighbours_Å": {"Si–N": 1.7, "Al–N": 1.89, "Sr–N": 2.52}, "neighbours": {"Sr1": "8 N at 2.65 to 2.98 Å", "Sr2": "6 N at 2.53 to 2.85 Å", "Sr3": "6 N at 2.52 to 2.77 Å [1 more N at 3.31 Å]", "Al": "4 N at 1.89 to 2.02 Å [AlN₄ tetrahedron, angles 90 to 115°]", "Si": "4 N at 1.70 to 1.83 Å and 1 Si at 2.52 Å [SiN₄ tetrahedron, angles 91 to 121°]", "N1": "1 Si at 1.78 Å, 2 Al at 1.94 and 2.02 Å and 3 Sr (1 at 2.65, 1 at 2.85 and 1 at 2.96 Å)", "N2": "1 Si at 1.70 Å and 5 Sr at 2.52 to 2.80 Å", "N3": "2 Si at 1.77 and 1.83 Å (89° apart) and 4 Sr at 2.53 to 2.73 Å", "N4": "2 Al at 1.89 and 1.90 Å (169° apart) and 4 Sr at 2.62 to 2.98 Å"}, "shortest_distances_of_other_pairs_Å": {"Al–Al": 2.8, "Sr–Si": 2.96, "Sr–Al": 3.06, "Al–Si": 3.26, "Sr–Sr": 3.29}, "lowest_mixture_of_other_formulas": [{"formula": "Sr5Si2N6", "space_group": "C2/c", "share_of_atoms": 0.765, "formation_energy_eV_per_atom": -1.197, "structure_is_from": "the Materials Project"}, {"formula": "AlN", "space_group": "P6_3mc", "share_of_atoms": 0.235, "formation_energy_eV_per_atom": -1.631, "structure_is_from": "the Materials Project"}], "energy_above_that_mixture_meV_per_atom": -5}, "notes_on_the_results": {"notes": ["Through its 8 N, Sr1 shares faces with 2 Al, edges with 6 Sr, 2 Al and 2 Si, and corners with 12 Sr and 2 Al. Through its 6 N, Sr2 shares a face with 1 Sr, edges with 4 Sr, 1 Al and 2 Si, and corners with 8 Sr (Sr–N–Sr 91 to 168°), 2 Al and 3 Si. Through its 6 N, Sr3 shares a face with 1 Sr, edges with 6 Sr, 1 Al and 2 Si, and corners with 4 Sr (Sr–N–Sr 141 to 160°), 2 Al and 3 Si. Through its 4 N, Al shares a face with 1 Sr, edges with 3 Sr and 1 Al, and corners with 5 Sr, 2 Al (Al–N–Al 169°) and 2 Si. Through its 4 N, Si shares edges with 5 Sr and 1 Si, and corners with 6 Sr and 2 Al.", "The relaxed crystal is itself among the listed phases, one built by analogy with a form of Ca₅Al₂Si₂N₈.", "No moments survive from a start with parallel spins.", "The band gap is direct, at Γ."]}, "run_times": {"relaxation_and_ground_state": ["The learned potential PET-MAD, first guess at the structure, which DFT may not use (68 atoms): 19 s on 4 vCPUs (AMD EPYC).", "r²SCAN single point, 2 runs (68 atoms): 21 s (40 k-points) and 22 s (12 k-points, spin-polarised) on 16 vCPUs (AMD EPYC).", "r²SCAN relaxation (68 atoms, 12 k-points, 5 steps): 21 s on 16 vCPUs (AMD EPYC).", "r²SCAN single point with band energies, 2 runs (68 atoms, 12 k-points): 17 s (bands at 4 k-points) and 34 s (bands at 39 k-points) on 16 vCPUs (AMD EPYC).", "Together these used 32 vCPU-minutes."]}}